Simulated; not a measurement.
{"formula": "InAlP2", "space_group": "P-4m2", "property": "a dopant's or impurity's charge states, levels and formation energy", "of": {"defect": "Cl on P's site"}, "series": ["Guests on P's site in InAlP2 (P-4m2)", "Cl on P's site in different crystals"], "results": {"r²SCAN": {"method": {"name": "r²SCAN supercell at one k-point, searched from several starting structures in PBEsol, corrected for its size, and set against HSE06's band edges, with the energies of the states that are stable or nearly so from a larger supercell of 96 atoms", "program": "VASP 6.6.1 for the supercells and the alignment of the band edges, and our DFT code for the host's permittivities, gap in HSE06 and competing phases, with our own scripts for the search, the relaxations and the size correction", "known_error": "As it's run here, against 16 measured levels of s and p elements on a site (12 in Si or Ge), this method was 0.09 eV off on average, or 7% of the gap (34% at worst), where guessing mid-gap is 31% off. That passed our mark. It gave no value for 2 more. The tests of the method as it's run here weren't blind: the calculation, and our rules for which values count, were refined after results on those cases had been seen, though nothing was fitted to them. Formation energies were checked only for 8 interstitial 3d metals in Si, and were 0.43 eV (16%) from measured ones on average, and mostly too low.", "formation_energies": "They are VASP's, all lowered by 0.04 eV, which is our DFT code's difference from it on single points at a charge of +2, each with its own elements. That is because VASP's PAW files here are lighter."}, "values": {"host_band_gap_in_HSE06_eV": 2.27, "stable_charges": [2, 0], "further_charges_may_be_stable": true, "transition_levels": [{"charges": "+2/0", "above_valence_band_eV": 1.26, "below_conduction_band_eV": 1.0}], "formation_energy_with_fermi_level_at_valence_band_top_eV": {"+2": -0.19, "0": 2.33}, "formation_energy_with_fermi_level_in_mid_gap_eV": 2.07, "growth_for_these_energies": {"favours_the_defect": "most", "chemical_potentials_from_elements_at_0_K_eV": {"Cl": -2.17, "P": -0.76}, "in_equilibrium_with": ["the phases into which the crystal would decompose, in its place", "elemental In", "solid InP from the Materials Project", "solid AlP from the Materials Project", "solid InAlCl₄ from the Materials Project"]}}, "bader_charges": {"method": "Bader's partition of r²SCAN's density in our DFT code, on VASP's structures and spins, in units of e. They are usually much smaller than formal charges.", "by_the_cell's_charge": {"+2": {"guest": -0.84, "atom_that_it_replaces": -1.59, "nearest_neighbours": [{"element": "In", "count": 2, "mean_charge": 1.01, "in_the_perfect_crystal": 0.97}, {"element": "Al", "count": 2, "mean_charge": 2.21, "in_the_perfect_crystal": 2.2}]}, "0": {"guest": -0.94, "atom_that_it_replaces": -1.59, "nearest_neighbours": [{"element": "Al", "count": 2, "mean_charge": 2.23, "in_the_perfect_crystal": 2.2}]}}}, "second_code": {"method": "Our DFT code repeated the stable states in r²SCAN as single points on VASP's structures and spins, with its own PAW files and its own energies of the elements. It then searched each for a lower electronic state, with the spin free and the atoms held. The structures, the band edges, any change in a larger supercell and any hydrogen-like estimate are taken from the first calculation, so those aren't checked.", "levels_above_valence_band": {"(+2/0)": {"VASP_eV": 1.26, "dft_eV": 1.27, "difference_as_percent_of_the_gap": 0.3}}, "formation_energy_from_the_elements_in_mid_gap": {"dft_eV": 0.66, "difference_as_percent": -5.3}, "search_by_charge": {"+2": "It found no state more than 0.05 eV lower.", "0": "It found no state more than 0.05 eV lower."}}, "g0w0": {"method": "Our DFT code ran G₀W₀ from r²SCAN, without spin–orbit coupling, on the host's own cell, with a k-mesh of 4×4×3, and on the defect's closed shells, with the supercell's 48 sites and one k-point. A closed shell's quasiparticle gives the level with the atoms held, and our own code corrects that for the cell's size, taking its charge as a point. VASP's energy of the relaxation that follows is added where an electron leaves, and subtracted where one arrives. A level that takes several electrons at once is the mean of its steps. These levels weren't converged in the cell's size or checked against measurements, and a d or f level can depend strongly on the functional from which G₀W₀ starts.", "host's_gap_eV": 2.49, "levels": {"(+2/0)": {"r²SCAN's_level_as_percent_of_HSE06's_gap": 56, "G₀W₀'s_level_above_its_valence_band_eV": 1.34, "as_percent_of_its_gap": 54, "steps": [{"from_charge": 2, "to_charge": 1, "G₀W₀'s_level_with_the_atoms_held_eV": 1.81, "r²SCAN's_relaxation_energy_eV": 0.25, "change_in_a_larger_supercell_eV": 0.07}, {"from_charge": 0, "to_charge": 1, "G₀W₀'s_level_with_the_atoms_held_eV": 0.23, "r²SCAN's_relaxation_energy_eV": 0.71, "change_in_a_larger_supercell_eV": 0.1}]}}}}, "HSE06": {"method": {"name": "HSE06 supercell at one k-point, with the atoms relaxed from where r²SCAN left them after a search in PBEsol, and corrected for its size, with r²SCAN's changes of energy in a larger supercell of 96 atoms", "program": "Our DFT code, after the semilocal runs in VASP 6.6.1, with our own scripts for the search, the relaxations and the size correction", "known_error": "As it's run here, against 18 measured levels of s and p elements on a site (13 in Si or Ge), this method was 0.08 eV off on average, or 9% of the gap (36% at worst), and mostly too high, where guessing mid-gap is 32% off. That passed our mark. The tests of the method as it's run here weren't blind: the calculation, and our rules for which values count, were refined after results on those cases had been seen, though nothing was fitted to them."}, "values": {"host_band_gap_eV": 2.27, "stable_charges": [2, 0], "further_charges_may_be_stable": true, "transition_levels": [{"charges": "+2/0", "above_valence_band_eV": 1.28, "below_conduction_band_eV": 0.99}]}}, "DD-RSH-CAM": {"method": {"name": "DD-RSH-CAM supercell at one k-point, with the atoms relaxed from where r²SCAN left them after a search in PBEsol, and corrected for its size, with r²SCAN's changes of energy in a larger supercell of 96 atoms", "program": "Our DFT code, after the semilocal runs in VASP 6.6.1, with our own scripts for the search, the relaxations and the size correction", "known_error": "As it's run here, against 16 measured levels of s and p elements on a site (13 in Si or Ge), this method was 0.10 eV off on average, or 10% of the gap (42% at worst), and mostly too high, where guessing mid-gap is 31% off. That passed our mark. It gave no value for 2 more. The tests of the method as it's run here weren't blind: the calculation, and our rules for which values count, were refined after results on those cases had been seen, though nothing was fitted to them."}, "values": {"host_band_gap_eV": 2.38, "stable_charges": [2, 0], "further_charges_may_be_stable": true, "transition_levels": [{"charges": "+2/0", "above_valence_band_eV": 1.33, "below_conduction_band_eV": 1.05}]}}}, "formation_energy_from_the_elements_in_mid_gap": {"about": "The guest comes from its element at 0 K, and any atom that it replaces returns to its own, so no compound limits their chemical potentials. The Fermi level is in the middle of HSE06's gap, and each method has its own lowest charge there. The elements have r²SCAN's structures and magnetic orders in each method, but for weak moments and moves worth under 0.05 eV, and any change that r²SCAN found in a larger supercell is added in each. Unless it's noted otherwise, the r²SCAN and rev-vdW-DF2 values are VASP's, shifted by our DFT code's difference from it on single points in r²SCAN. The HSE06 value comes from the same code and supercells as its levels, with no dispersion forces. The rev-vdW-DF2 value comes from single points in VASP on r²SCAN's structures and spins, at each charge within 0.5 eV of the lowest in r²SCAN. HSE06's and rev-vdW-DF2's formation energies haven't been checked against measurements. The charge in mid-gap is +2 in r²SCAN, +2 in HSE06, 0 in rev-vdW-DF2.", "r²SCAN": {"program": "VASP, shifted towards our DFT code", "charge": 2, "energy_eV": 0.66}, "HSE06": {"program": "our DFT code", "charge": 2, "energy_eV": 0.81, "by_charge_with_fermi_level_at_valence_band_top_eV": {"+2": -1.45, "0": 1.1}}, "rev-vdW-DF2": {"program": "VASP, shifted towards our DFT code", "charge": 0, "energy_eV": 0.54}, "agreement": {"on_the_sign": "they agree", "spread_eV": 0.27, "spread_as_percent_of_the_mean_size": 40}}, "explaining_quantities": {"about": "These are for the first supercell, and the charges that came out stable, except those whose energy is only an estimate. Each functional relaxes from the last one's structure, and stops once it's predicted to gain under 8 meV more (16 in r²SCAN, after its first step), so distances may be a few hundredths of an Å off its own minimum, or still the last one's. One k-point can split bonds that should be equal, by as much as 6% for a soft centre in a narrow gap, and so a splitting of that size doesn't show a real distortion. A guest's move off its site may be false too. Orbitals are Kohn–Sham ones at the supercell's one k-point, which misses the band edges, and count from that functional's own valence-band top with no correction for the cell's charge, so they aren't transition levels. The nearest atoms needn't all be bonded.", "host_band_edges_on_r²SCAN's_structure_with_the_mean_potentials_aligned": {"r²SCAN": {"valence_band_top_eV": 0.0, "conduction_band_bottom_eV": 1.92}, "HSE06": {"valence_band_top_eV": -0.27, "conduction_band_bottom_eV": 2.0}}, "host_static_permittivity_in_r²SCAN_principal_values": [10.9, 10.9, 11.0], "r²SCAN": {"moments_and_shares": "within VASP's atomic spheres", "nearest_atoms_of_the_replaced_atom_Å": {"Al": [2.39, 2.39], "In": [2.54, 2.54]}, "by_charge": {"+2": {"nearest_atoms_Å": {"Al": [2.55, 2.61], "In": [2.94, 2.94]}, "guest_off_its_site_Å": 0.08, "largest_move_of_a_host_atom_Å": 0.35, "the_cell's_moment_μB": 0, "highest_filled_orbital": {"eV": -0.46, "percent_on_the_guest": 0}, "lowest_empty_orbital": {"eV": 1.8, "percent_on_the_guest": 7}}, "0": {"nearest_atoms_Å": {"Al": [2.34, 2.35], "In": [3.13, 3.16]}, "guest_off_its_site_Å": 0.99, "largest_move_of_a_host_atom_Å": 0.54, "the_cell's_moment_μB": 0, "highest_filled_orbital": {"eV": 0.19, "percent_on_the_guest": 9}, "lowest_empty_orbital": {"eV": 1.98, "percent_on_the_guest": 2}}}}, "HSE06": {"moments_and_shares": "Hirshfeld's and Voronoi's, in our DFT code", "nearest_atoms_of_the_replaced_atom_Å": {"Al": [2.39, 2.39], "In": [2.54, 2.54]}, "by_charge": {"+2": {"nearest_atoms_Å": {"Al": [2.55, 2.61], "In": [2.95, 2.95]}, "guest_off_its_site_Å": 0.09, "largest_move_of_a_host_atom_Å": 0.36, "the_cell's_moment_μB": 0, "highest_filled_orbital": {"eV": -0.5, "percent_on_the_guest": 0}, "lowest_empty_orbital": {"eV": 2.22, "percent_on_the_guest": 7}}, "0": {"nearest_atoms_Å": {"Al": [2.34, 2.34], "In": [3.14, 3.17]}, "guest_off_its_site_Å": 1.01, "largest_move_of_a_host_atom_Å": 0.56, "the_cell's_moment_μB": 0, "highest_filled_orbital": {"eV": 0.13, "percent_on_the_guest": 7}, "lowest_empty_orbital": {"eV": 2.36, "percent_on_the_guest": 2}}}}, "DD-RSH-CAM": {"moments_and_shares": "Hirshfeld's and Voronoi's, in our DFT code", "nearest_atoms_of_the_replaced_atom_Å": {"Al": [2.39, 2.39], "In": [2.54, 2.54]}, "by_charge": {"+2": {"nearest_atoms_Å": {"Al": [2.54, 2.6], "In": [2.94, 2.94]}, "guest_off_its_site_Å": 0.08, "largest_move_of_a_host_atom_Å": 0.35, "the_cell's_moment_μB": 0, "highest_filled_orbital": {"eV": -0.5, "percent_on_the_guest": 0}, "lowest_empty_orbital": {"eV": 2.34, "percent_on_the_guest": 7}}, "0": {"nearest_atoms_Å": {"Al": [2.34, 2.34], "In": [3.13, 3.16]}, "guest_off_its_site_Å": 1.0, "largest_move_of_a_host_atom_Å": 0.55, "the_cell's_moment_μB": 0, "highest_filled_orbital": {"eV": 0.15, "percent_on_the_guest": 7}, "lowest_empty_orbital": {"eV": 2.48, "percent_on_the_guest": 2}}}}}, "structure": {"host": {"relaxed_in": "r²SCAN", "relaxed_by": "our DFT code", "cell": {"a": 4.016, "c": 5.694}, "sites": [["In", "1a", 0, 0, 0], ["Al", "1c", 0.5, 0.5, 0.5], ["P", "2g", 0, 0.5, 0.2724]], "starting_structure": "a calculated one, made by putting other elements into a structure from the Materials Project or the Crystallography Open Database and relaxing it with the learned potential PET-OMat"}, "defect_in_r²SCAN": {"supercell_vectors_Å": [[-4.016, -8.033, -5.694], [4.016, -8.033, 5.694], [-8.033, 4.016, 5.694]], "the_16_nearest_atoms_from_the_guest_by_charge_Å": {"+2": [["Al", -2.17, 0.0, 1.34], ["Al", 2.23, 0.0, 1.36], ["In", 0.02, -2.28, -1.85], ["In", 0.01, 2.29, -1.84], ["P", -1.98, -2.01, 2.51], ["P", -1.97, 2.02, 2.52], ["P", 2.01, -2.02, 2.52], ["P", 2.01, 2.02, 2.52], ["P", -4.0, 0.01, -0.12], ["P", 0.0, -4.01, -0.06], ["P", 0.0, 4.02, -0.06], ["P", 4.05, 0.01, -0.1], ["P", -2.04, -2.0, -3.22], ["P", 2.07, 2.0, -3.2], ["P", -2.04, 2.01, -3.22], ["P", 2.08, -1.99, -3.21]], "0": [["Al", -2.25, -0.02, 0.64], ["Al", 2.24, 0.0, 0.7], ["In", -0.06, 1.48, -2.76], ["In", -0.08, -1.55, -2.75], ["P", 2.04, 2.07, 1.75], ["P", 2.05, -2.09, 1.73], ["P", -2.1, 2.04, 1.75], ["P", -2.08, -2.08, 1.74], ["In", 0.0, -2.03, 3.21], ["In", -0.03, 2.01, 3.23], ["P", -0.01, 3.65, -1.07], ["P", -0.04, -3.71, -1.04], ["P", 3.95, 0.01, -0.93], ["P", -3.97, -0.04, -0.99], ["Al", 1.98, 3.91, 0.24], ["Al", -1.98, 3.93, 0.29]]}}}, "notes": {"on all the methods": ["Charges from +2 to 0 were calculated, in a supercell of 48 atoms whose images lie 10.6 Å apart. There, at one mean-value k-point, away from Γ, VASP relaxed 40 defect structures with PBEsol, and then, with r²SCAN, the best at each charge that the defect held. A relaxation stops, often at its first step in the second functional, once it is predicted to gain under 4 meV more in the first or 8 meV in the second (16 after its first step), and that gain is counted. One that runs out of steps may have up to 50 meV left. The size correction (after Kumagai and Oba) uses a static permittivity of 10.9 to 11.0 by axis. Of the structures in PBEsol, 28 began from random distortions, at charges of +2, +1 and 0. Where PBEsol left other forms near the best there, the lowest few were relaxed in r²SCAN too. Last, one in PBEsol began from the best structure of a nearby charge. That stage found no clearly lower state that is counted. Since the first supercell's size can decide between close structures, one more of them, at a charge of 0, was relaxed in r²SCAN in a larger one too. No clearly lower state came of that.", "No run was made at a negative charge, since the search stops where PBEsol shows no level of the defect's own for more electrons, so such a state isn't ruled out.", "Only the nearest neighbours are listed, so longer bonds may be left out.", "Every value leaves out spin–orbit coupling, which in r²SCAN narrows the host's gap by 0.05 eV (3%).", "The host was relaxed with its symmetry kept. On a coarser k-mesh that both codes took, VASP's gap with the supercell's PAW files differs from our DFT code's in HSE06 by +0.003 eV (+0.1%), and in DD-RSH-CAM by +0.011 eV (+0.5%).", "DD-RSH-CAM's share of exact exchange comes from the electronic permittivity in r²SCAN, and wasn't made self-consistent. Fitted to the screening in the random-phase approximation on r²SCAN's bands, its inverse range is 1.22 Å⁻¹.", "The search can still miss a lower structure. In 91 settled defects of a random sample, twelve further random starting structures at each charge that they held lowered the least energy at some Fermi level by over 0.1 eV in 11, in r²SCAN's first supercell. The median of those falls was 0.4 eV (17% of the gap), and the largest 1.9 eV. Counting unstable charges too, 27 of 424 states fell by over 0.1 eV. This record's values include no such further random structures.", "To scale any error here, 0.1 eV is 4.4% of this crystal's gap in HSE06. The tests and other runs of ours that the methods' notes cite mostly used earlier builds of the programs."], "on r²SCAN": ["Aligned by the mean electrostatic potential, HSE06's valence-band top lies 0.27 eV below r²SCAN's, and its conduction-band bottom 0.08 eV above r²SCAN's, whose gap is 1.92 eV with the supercell's settings. Unless it is said below, a deep level stays put while those edges move, so its depth changes by that edge's shift.", "With r²SCAN, VASP also relaxed the states that are stable or nearly so in a larger supercell, of 96 atoms whose images lie 13.9 Å apart, and corrected them likewise. That changed their energies by +0.01 eV at +2, +0.09 eV at +1, +0.13 eV at +1 with the electron trapped and +0.19 eV at 0. The results include those changes, while the structures and the relaxation that follows a capture are the first cell's. Any other charge takes the change of the nearest one that was repeated without a trapped carrier. Counting from the valence-band top, the first cell alone gave (+2/0) at 1.18 eV.", "The level (+2/0) takes more than one electron at once (negative U), and there the charge +1 lies 0.16 eV higher with its electron self-trapped (and its self-interaction taken out).", "At a charge of +2, it has 2 Al at 2.55 to 2.61 Å and 2 In at 2.94 Å, where P had 2 Al at 2.39 Å and 2 In at 2.54 Å. At a charge of 0, it has 2 Al at 2.34 Å, where P had 2 Al at 2.39 Å and 2 In at 2.54 Å (of which 2 In are now 3.13 to 3.16 Å away), and lies 1.0 Å off the site.", "These energies put the crystal 14 meV per atom above its competing phases of other formulas, which is within the functional's error, so it is taken as level with them, which narrows the chemical potentials' range or fixes them.", "The following capture's numbers are only for information, and aren't settled, since one of its two states is never stable. At a charge of +1 the defect can capture a hole from the valence-band top, which frees 1.42 eV. The atoms then move, by 6.3 amu^½ Å in mass-weighted distance, and give 0.73 eV to phonons, so the emission peaks at 0.69 eV. Of that relaxation, 0.09 eV is the correction for the cell's size, mostly for the ions' polarisation beyond it. The motion and its forces are only those within the cell. By the forces that set off that motion, the phonons' mean energy is 20 meV, and so the Huang–Rhys factor is 37. That makes the band 0.28 eV wide at half its height in the cold, and 0.47 eV at 300 K. The two states' parabolas cross 0.16 eV up, which is the classical barrier to capture without light. Any error in HSE06's gap passes into these energies. This capture is at the level (+2/+1), 1.42 eV above the valence-band top and 0.84 eV below the conduction-band bottom. That isn't among the levels above, since the state at a charge of +1 misses being stable by 0.16 eV where it comes nearest. In that state the electron traps itself. It is shared by two In, which close from 4.58 to 3.95 Å and hold 32% and 16% of its orbital.", "With the Fermi level at the valence-band top, the formation energy is 1.23 eV at a charge of +1. By these runs that charge is never stable.", "Cl₂ is taken as no richer than at 1000 K and 1 bar, and all else is at 0 K. With the Fermi level less than 0.10 eV above the valence-band top its energy is below zero, so it would form until it had pushed the Fermi level back.", "The chemical potentials rest on energies at 0 K in r²SCAN, by our DFT code, of the elements, the host and any competing phases, each relaxed within its symmetry and searched for lower magnetic states in small cells. Those phases were picked from lists of known and predicted crystals by earlier calculations and learned potentials' estimates, so one may have been missed. Unmeasured cells that seem to be only the host with a little of the guest weren't counted."], "on HSE06": ["Our DFT code then relaxed the perfect cell and four of the defect's structures in HSE06, on the same lattice. The perfect cell's atoms hardly moved. The valence-band top and the gap of 2.27 eV are HSE06's by our DFT code for the crystal's own cell, whose atoms were relaxed likewise, but on a k-mesh and with its symmetry kept. That hardly changed the gap.", "At each structure's end our DFT code searched for a lower electronic state, with the net spin free. The atoms were held in that search, so it can miss a state that is lower only once they have moved. For the states that count it found none more than 0.03 eV lower.", "With r²SCAN, VASP also relaxed the states that are stable or nearly so in a larger supercell, of 96 atoms whose images lie 13.9 Å apart, and corrected them likewise. That changed their energies by +0.01 eV at +2, +0.13 eV at +1 and +0.19 eV at 0. HSE06 wasn't run in that cell, and its energies at those charges are given the same changes. Any other charge takes the change of the nearest one that was repeated without a trapped carrier. Where its own electron is spread and not trapped, that state takes the change of the one without it.", "As the Fermi level rises through the gap, the defect's charge goes from +2 to 0. (+2/0) lies 1.28 eV above the valence-band top and 0.99 eV below the conduction-band bottom. It takes more than one electron at once (negative U), and there the charge +1 lies 0.34 eV higher. No negative state was found to be stable in the gap.", "Counting from the valence-band top, the study from r²SCAN's energies, in the same gap, has (+2/0) at 1.26 eV.", "At a charge of +2, it has 2 Al at 2.55 to 2.61 Å and 2 In at 2.95 Å, where P had 2 Al at 2.39 Å and 2 In at 2.54 Å. At a charge of 0, it has 2 Al at 2.34 Å, where P had 2 Al at 2.39 Å and 2 In at 2.54 Å (of which 2 In are now 3.14 to 3.17 Å away), and lies 1.0 Å off the site.", "The defect's own relaxation in HSE06 gained 0.00 eV at +2, 0.01 eV at +1 and 0.01 eV at 0.", "The following capture's numbers are only for information, and aren't settled, since one of its two states isn't counted as stable. At a charge of +1 the defect can capture an electron from the conduction-band bottom, which frees 1.33 eV. The atoms then move, by 8.1 amu^½ Å in mass-weighted distance, and give 0.92 eV to phonons, so the emission peaks at 0.41 eV. Of that relaxation, 0.05 eV is the correction for the cell's size, mostly for the ions' polarisation beyond it. The motion and its forces are only those within the cell. By the forces that set off that motion, the phonons' mean energy is 14 meV, and so the Huang–Rhys factor is 65. That makes the band 0.27 eV wide at half its height in the cold, and 0.52 eV at 300 K. The two states' parabolas cross 0.05 eV up, which is the classical barrier to capture without light. Any error in HSE06's gap passes into these energies. This capture is at the level (+1/0), 0.94 eV above the valence-band top and 1.33 eV below the conduction-band bottom. That isn't among the levels above, since the state at a charge of +1 misses being stable by 0.34 eV where it comes nearest. In that state, with one unpaired electron and 45% of the atoms' spin on two In, it has 2 Al at 2.41 Å and 2 In at 3.06 Å, where P had 2 Al at 2.39 Å and 2 In at 2.54 Å, and lies 0.6 Å off the site."], "on DD-RSH-CAM": ["Our DFT code then relaxed the perfect cell and four of the defect's structures in DD-RSH-CAM, on the same lattice. The perfect cell's atoms moved by up to 0.01 Å, which gained 0.00 eV, and the defect's structures were given the same moves beforehand. The valence-band top and the gap of 2.38 eV are DD-RSH-CAM's by our DFT code for the crystal's own cell, whose atoms were relaxed likewise, but on a k-mesh and with its symmetry kept. That hardly changed the gap. DD-RSH-CAM's share of exact exchange falls from 100% at short range to 12% at long range, which is the inverse of the crystal's electronic permittivity, and is half way between at 0.4 Å.", "At each structure's end our DFT code searched for a lower electronic state, with the net spin free. The atoms were held in that search, so it can miss a state that is lower only once they have moved. For the states that count it found none more than 0.03 eV lower.", "With r²SCAN, VASP also relaxed the states that are stable or nearly so in a larger supercell, of 96 atoms whose images lie 13.9 Å apart, and corrected them likewise. That changed their energies by +0.01 eV at +2, +0.13 eV at +1 and +0.19 eV at 0. DD-RSH-CAM wasn't run in that cell, and its energies at those charges are given the same changes. Any other charge takes the change of the nearest one that was repeated without a trapped carrier. Where its own electron is spread and not trapped, that state takes the change of the one without it.", "As the Fermi level rises through the gap, the defect's charge goes from +2 to 0. (+2/0) lies 1.33 eV above the valence-band top and 1.05 eV below the conduction-band bottom. It takes more than one electron at once (negative U), and there the charge +1 lies 0.33 eV higher. No negative state was found to be stable in the gap.", "Counting from the valence-band top, the study from r²SCAN's energies, in HSE06's gap of 2.3 eV, has (+2/0) at 1.26 eV. That puts (+2/0) 1.00 eV below HSE06's conduction-band bottom.", "At a charge of +2, it has 2 Al at 2.54 to 2.60 Å and 2 In at 2.94 Å, where P had 2 Al at 2.39 Å and 2 In at 2.54 Å. At a charge of 0, it has 2 Al at 2.34 Å, where P had 2 Al at 2.39 Å and 2 In at 2.54 Å (of which 2 In are now 3.13 to 3.16 Å away), and lies 1.0 Å off the site.", "The defect's own relaxation in DD-RSH-CAM gained 0.00 eV at +2, 0.00 eV at +1 and 0.01 eV at 0.", "The following capture's numbers are only for information, and aren't settled, since one of its two states isn't counted as stable. At a charge of +1 the defect can capture an electron from the conduction-band bottom, which frees 1.38 eV. The atoms then move, by 7.9 amu^½ Å in mass-weighted distance, and give 0.89 eV to phonons, so the emission peaks at 0.50 eV. Of that relaxation, 0.05 eV is the correction for the cell's size, mostly for the ions' polarisation beyond it. The motion and its forces are only those within the cell. By the forces that set off that motion, the phonons' mean energy is 14 meV, and so the Huang–Rhys factor is 63. That makes the band 0.26 eV wide at half its height in the cold, and 0.51 eV at 300 K. The two states' parabolas cross 0.07 eV up, which is the classical barrier to capture without light. Any error in DD-RSH-CAM's gap passes into these energies. This capture is at the level (+1/0), 0.99 eV above the valence-band top and 1.38 eV below the conduction-band bottom. That isn't among the levels above, since the state at a charge of +1 misses being stable by 0.33 eV where it comes nearest. In that state, with one unpaired electron and 45% of the atoms' spin on two In, it has 2 Al at 2.41 Å and 2 In at 3.05 Å, where P had 2 Al at 2.39 Å and 2 In at 2.54 Å, and lies 0.6 Å off the site."]}, "run_times": ["HSE06 single point, with a search for lower states, in our DFT code, 2 runs (48 atoms): 43 to 112 s each on 8 vCPUs (AMD EPYC).", "HSE06 relaxation, with a search for lower states, in our DFT code, 5 runs (48 atoms): 114 to 618 s each on 8 vCPUs (AMD EPYC, Intel Xeon).", "HSE06 band edges of the host in our DFT code, 2 runs (4 atoms): 9 to 10 s each on 16 vCPUs (Intel Xeon).", "HSE06 relaxation of the host's own cell in our DFT code (4 atoms): 10 s on 8 vCPUs (Intel Xeon).", "DD-RSH-CAM single point, with a search for lower states, in our DFT code, 2 runs (48 atoms): 103 to 168 s each on 8 vCPUs (AMD EPYC).", "DD-RSH-CAM relaxation, with a search for lower states, in our DFT code, 5 runs (48 atoms): 78 to 1,341 s each on 8 vCPUs (AMD EPYC, Intel Xeon).", "DD-RSH-CAM band edges of the host in our DFT code, 2 runs (4 atoms): 7 to 12 s each on 16 vCPUs (AMD EPYC, Intel Xeon).", "DD-RSH-CAM relaxation of the host's own cell in our DFT code (4 atoms): 28 s on 8 vCPUs (Intel Xeon).", "HSE06 single point of a reference in our DFT code, 2 runs (2 to 4 atoms): 5 to 16 s each on 8 vCPUs (AMD EPYC).", "r²SCAN single point, with a search for lower states, in our DFT code, 3 runs (48 atoms): 21 to 45 s each on 8 vCPUs (AMD EPYC, Intel Xeon).", "r²SCAN single point of a reference in our DFT code, 2 runs (2 to 4 atoms): 3 to 4 s each on 8 vCPUs (AMD EPYC).", "G₀W₀ of the host in our DFT code (4 atoms): 7 s on 16 vCPUs (AMD EPYC).", "G₀W₀ of a doped supercell in our DFT code, 2 runs (48 atoms): 33 to 40 s each on 16 vCPUs (AMD EPYC)."]}